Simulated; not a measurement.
{"formula": "Sr2YbNbO6", "space_group": "P2_1/c", "property": "relaxed structure and ground state", "method": {"name": "r²SCANh", "program": "dft", "in_general": "The crystal is relaxed with density functional theory in a plane-wave PAW code, using r²SCANh, a hybrid of r²SCAN with a tenth of exact exchange, with spin. DFT starts from a learned potential's guess (PET-MAD or PET-OMat) where that lies near the starting structure, and from the starting structure too where the guess goes far. A few collinear magnetic orders are tried wherever a moment survives, and the relaxation keeps the starting symmetry unless such an order lowers it. All this is at 0 K, for perfectly ordered crystals, without zero-point energy, spin–orbit coupling, a Hubbard U or long-range dispersion forces. Here r²SCAN relaxes each crystal first and searches its magnetic orders. r²SCANh then relaxes it again on a coarser k-mesh, and its energy is corrected to the usual mesh by the change that r²SCAN shows between the two. That leaves an error of about 2 meV per atom in an insulator, and up to 20 in a metal. Where both functionals give a crystal no moments and a gap of over 0.15 eV, and r²SCAN shows that the coarser mesh displaces its structure, that is corrected in the same way."}, "notes": ["Yb's 4f electrons are in the valence. Functionals often place such levels poorly, and we haven't tested r²SCANh on them."], "structure": {"cell": {"a": 5.776, "b": 5.821, "c": 9.993, "beta": 125.08}, "sites": [["Sr", "4e", 0.2565, 0.0333, 0.7496], ["Yb", "2a", 0, 0, 0], ["Nb", "2d", 0.5, 0, 0.5], ["O", "4e", 0.1875, 0.0218, 0.2634], ["O", "4e", 0.2661, 0.7018, 0.0385], ["O", "4e", 0.3434, 0.2261, 0.0425]], "relaxed_in": "r²SCANh", "starting_structure": "a measured one from the Crystallography Open Database", "before_relaxation": {"space_group": "P2_1/c", "cell": {"a": 5.791, "b": 5.822, "c": 10.031, "beta": 125.13}, "sites": [["Sr", "4e", 0.2549, 0.0271, 0.7489], ["Yb", "2a", 0, 0, 0], ["Nb", "2d", 0.5, 0, 0.5], ["O", "4e", 0.192, 0.015, 0.262], ["O", "4e", 0.265, 0.699, 0.035], ["O", "4e", 0.338, 0.227, 0.037]]}}, "values": {"volume_Å3_per_atom": 13.75, "density_g_per_cm3": 6.49, "formation_energy_eV_per_atom": -3.343, "band_gap_eV": 3.57, "least_direct_gap_eV": 3.57, "magnetic_order": "antiferromagnetic", "net_spin_moment_μB_per_formula_unit": 0.0, "largest_atomic_spin_moment_μB": 0.97}, "measured": ["Measured at 295 K: a = 5.791 Å, b = 5.822 Å, c = 10.031 Å and β = 125.13° (Yang et al., Acta Crystallographica B, 1999; COD 2003132). The relaxed volume is 0.6% smaller. In the measured cell, the relaxed fractional coordinates put every atom within 0.06 Å of its measured place."], "notes_on_the_results": {"notes": ["Relaxed Sr₂YbNbO₆: space group P2_1/c, 20 atoms in the primitive cell, 13.75 Å³ per atom, 6.49 g/cm³", "Neighbours: Sr has 10 O (8 at 2.51 to 2.90 and 2 at 3.27 to 3.30 Å) [2 more O at 3.45 to 3.48 Å]. Yb has 6 O (4 at 2.20 and 2 at 2.21 Å) [YbO₆ octahedron]. Nb has 6 O (4 at 1.99 and 2 at 2.00 Å) [NbO₆ octahedron]. O1 has 1 Nb at 1.99 Å, 1 Yb at 2.20 Å and 4 Sr (2 at 2.51 to 2.64 and 2 at 3.27 to 3.30 Å). O2 has 1 Nb at 1.99 Å, 1 Yb at 2.20 Å and 3 Sr (1 at 2.54, 1 at 2.78 and 1 at 2.89 Å). O3 has 1 Nb at 2.00 Å, 1 Yb at 2.21 Å and 3 Sr (1 at 2.53, 1 at 2.77 and 1 at 2.90 Å). The shortest Sr–Yb distance is 3.40 Å and Sr–Nb 3.40 Å.", "Formation energy: −3.343 eV per atom, from fcc Sr (space group Fm-3m, ferromagnetic in the lowest state that our search found in r²SCANh, unlike the real metal; the moments lower it by about 15 meV per atom), fcc Yb (space group Fm-3m), bcc Nb (space group Im-3m) and O₂ molecules.", "Magnetism: antiferromagnetic, with no net moment. Spins are opposed in all of the Yb–Yb pairs at 5.78 Å and in none at 5.80 Å. The spins form alternating (1 0 −2) layers, 4.7 Å apart. The moments within atomic spheres, whose radii are about 0.4 of each atom's shortest bond and so grow with it, are Yb ±0.97 μB. r²SCAN searched the magnetic orders from nine collinear starts, and its best with opposed spins was then relaxed in r²SCANh, as were parallel spins. In r²SCANh it lies 6.5 meV per Yb below them. In r²SCAN itself, the best order with opposed spins lies 7.1 meV per Yb below parallel spins.", "r²SCAN had relaxed the crystal to 13.83 Å³ per atom.", "Band gap (r²SCANh): 3.57 eV, direct. That is in the zone of the magnetic cell, which is twice as large as the crystal's primitive cell and folds its bands. On this structure r²SCAN's gap is 1.04 eV, and its least direct gap is 1.05 eV."]}, "run_times": {"this_calculation": ["r²SCAN single point, 3 runs (20 atoms): from 37 s (48 k-points, light settings) to 4.5 min (36 k-points, spin-polarised) on 4 vCPUs (Intel Xeon), summing to 7.2 min.", "r²SCAN single point, 16 runs (spin-polarised): from 15 s (20 atoms, 48 k-points, light settings) to 8.5 min (40 atoms, 80 k-points) on 16 vCPUs, summing to 35 min.", "r²SCAN relaxation, 2 runs (spin-polarised): 4.6 min (20 atoms, 72 k-points, 7 steps) and 5.1 min (40 atoms, 16 k-points, 6 steps) on 16 vCPUs.", "r²SCANh single point (40 atoms, 12 k-points, spin-polarised): 16 min on 32 vCPUs (Intel Xeon).", "r²SCANh single point (20 atoms, 24 k-points, spin-polarised): 9.6 min on 16 vCPUs (Intel Xeon).", "r²SCANh relaxation (40 atoms, 12 k-points, spin-polarised, 4 steps): 22 min on 32 vCPUs (AMD EPYC).", "r²SCANh relaxation (20 atoms, 24 k-points, spin-polarised, 6 steps): 24 min on 16 vCPUs (AMD EPYC).", "r²SCAN single point with band energies, 2 runs (40 atoms, 80 k-points, spin-polarised): 4.6 min (bands at 43 k-points) and 6.0 min (bands at 56 k-points) on 16 vCPUs.", "r²SCANh single point with band energies (40 atoms, 18 k-points, bands at 4 k-points, spin-polarised): 22 min on 32 vCPUs (Intel Xeon).", "Together these used 57 vCPU-hours."]}}